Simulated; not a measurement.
{"formula": "CsCdMnCl6", "space_group": "C2", "property": "effective masses", "method": {"name": "r²SCAN+U+rVV10 without spin–orbit coupling or phonons, as the bare bands' conductivity masses, averaged over each edge's carriers at 300 K", "program": "The DFT code and BoltzTraP2 26.3.1"}, "notes": ["A carrier's mass is the harmonic mean over directions.", "The distance to the next band is the least at one k-point, among the states within 0.1 eV of the edge.", "A density-of-states mass is that of one band with both spins which would hold as many carriers.", "The moments are held in their order, which a real crystal may have lost at 300 K. Another order, even of nearly the same energy, can halve or double a heavy mass.", "These masses can depend strongly on the U, and with the same U two codes differed by a quarter in one of our tests. Real carriers in such a crystal may hop as small polarons, which are left out.", "Coordinates of k are in the reciprocal axes of the conventional cell.", "The remaining notes are on the crystal's structure and ground state.", "In our tests on five chlorides and bromides, the gap in r²SCAN with a U was up to 1.5 eV too narrow.", "r²SCAN+U+rVV10 can choose the wrong magnetic order, or give one to a crystal that really has none."], "caution": "Some of these results are doubtful; see the notes after them.", "structure": {"cell": {"a": 6.79, "b": 10.807, "c": 7.725, "beta": 93.79}, "sites": [["Cs", "2a", 0, 0, 0], ["Cd", "2b", 0, 0.6736, 0.5], ["Mn", "2b", 0, 0.3197, 0.5], ["Cl", "4c", 0.1398, 0.4735, 0.6746], ["Cl", "4c", 0.1709, 0.1732, 0.6709], ["Cl", "4c", 0.2098, 0.8061, 0.7089]], "relaxed_in": "r²SCAN+U+rVV10 (U = 1.7 eV on Mn)", "starting_structure": "a calculated one from the Alexandria database"}, "values": {"electron_mass_mₑ": 8.5, "electron_masses_by_direction_mₑ": {"along b": 5.9, "along [101]": 6.1, "at 8° from [10−1]": 45}, "electron_density_of_states_mass_mₑ": 6.4, "effective_density_of_conduction_states_at_300_K_per_cm3": 4e+20, "conduction_bottom_at": "near k = (0, 0.59, 0.5)", "distance_to_the_next_conduction_band_of_its_spin_eV": 3.79, "distance_to_the_conduction_bottom_of_the_other_spin_eV": 2.5, "hole_mass_mₑ": 12, "hole_masses_by_direction_mₑ": {"at 3° from a": 5.1, "along b": 31, "at 3° from the normal to the ab plane": 42}, "hole_density_of_states_mass_mₑ": 7.7, "effective_density_of_valence_states_at_300_K_per_cm3": 5.4e+20, "valence_top_at": "Γ", "distance_to_the_next_valence_band_of_its_spin_eV": 0.41, "distance_to_the_valence_top_of_the_other_spin_eV": 0.47}, "ground_state": {"method": "r²SCAN+U+rVV10", "program": "dft", "energy_above_hull_meV_per_atom": 59, "magnetic_order": "ferromagnetic", "kind_of_order_is_decided_in_this_method": false}, "notes_on_the_results": {"notes": ["The gap of these bands, 0.94 eV, is well under HSE06's, 2.04, but HSE06 can overstate the gaps of such compounds, so either may be the nearer.", "The remaining notes are on the crystal's structure and ground state.", "The magnetic order is undecided, since the lowest states are too close to rank with confidence."], "on_the_method": {"known_error": "We have no test on magnets or on bands as narrow as its electrons' and holes', whose masses depend strongly on the functional and the U, and whose real carriers often hop as small polarons."}}, "run_times": {"this_property": ["r²SCAN+U+rVV10 single point with band energies, 5 runs (9 atoms, 196 k-points, spin-polarised): from 20 s (bands at 1 k-point) to 1.8 min (bands at 320 k-points) on 16 vCPUs (Intel Xeon), summing to 5.3 min.", "BoltzTraP2, band interpolation and Boltzmann transport (9 atoms, 4 bands, 309 irreducible k-points): 3 s on 4 vCPUs (AMD EPYC).", "Together these used 85 vCPU-minutes."]}}